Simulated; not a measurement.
{"formula": "BaAg2GeSeS3", "space_group": "P1", "property": "surface energy and band edges", "of": {"face": "(1 -1 1)", "terminations": ["2 S, with BaAg2Ge at 1.30 Å beneath it as cut", "SeS, with BaAg2Ge at 1.30 Å beneath it as cut"]}, "method": {"name": "r²SCAN+rVV10 on a slab, with HSE06 for the band edges that are marked so", "program": "dft", "known_error": "In our tests on ten faces, ionisation energies were on average 0.4 eV off in HSE06 and 0.8 in r²SCAN, and up to 1.1 and 1.7 too low (MgO), and seven faces' affinities 0.3 and 0.4 eV off on average, and up to 0.9 and 1.2; the surface energy is untested."}, "notes": ["The cut breaks 5.3 Ag–S (2.47 to 2.51 Å), 5.3 Ba–S (3.28 to 3.30 Å), 1.8 Ag–Se (2.57 Å) and 1.8 Ba–Se (3.32 Å) bonds per nm², for the two new faces together.", "The slab's two sides differ, so its energy and stress are their means, and any pair of numbers is in the order of the terminations.", "The slab is bare and stoichiometric. A learned potential (PET-OMat) chose its cut and starting positions, from which r²SCAN+rVV10 relaxed it, with its middle held. A reconstruction may have been missed.", "The remaining notes are on the crystal's structure and ground state.", "r²SCAN+rVV10 puts Cu's and Ag's filled d levels too high, so such a compound's gap is typically 0.6 to 1.1 eV too narrow, and can close."], "caution": "Some of these results are doubtful; see the notes after them.", "structure": {"cell": {"a": 6.277, "b": 6.322, "c": 6.339, "alpha": 112.53, "beta": 114.52, "gamma": 100.87}, "sites": [["Ag", "1a", 0, 0, 0], ["Ag", "1a", 0.4023, 0.3737, 0.0019], ["Ba", "1a", 0.2057, 0.6828, 0.5144], ["Ge", "1a", 0.6871, 0.1674, 0.4903], ["Se", "1a", 0.0421, 0.5291, 0.8887], ["S", "1a", 0.3405, 0.1977, 0.4896], ["S", "1a", 0.669, 0.1493, 0.1257], ["S", "1a", 0.7282, 0.8301, 0.5014]], "relaxed_in": "r²SCAN+rVV10", "starting_structure": "a calculated one from the Open Quantum Materials Database", "slab": {"atoms": 48, "thickness_A": 20.5, "surface_cell": {"a": 7.03, "b": 8.03, "gamma": 90.6}}}, "values": {"mean_surface_energy_J_per_m2": 0.52, "ionisation_energy_eV": [4.83, 4.77], "electron_affinity_eV": [3.97, 3.9], "ionisation_energy_hse06_eV": [5.19, 5.12], "electron_affinity_hse06_eV": [3.73, 3.65], "mean_tensile_surface_stress_averaged_over_directions_N_per_m": 1.3, "outer_atoms_move_out_from_slab_middle_A": [{"S": 0.05}, {"Se": 0.18, "S": 0.0}]}, "ground_state": {"method": "r²SCAN+rVV10", "program": "dft", "energy_above_hull_meV_per_atom": 2, "magnetic_order": "none"}, "notes_on_the_results": {"notes": ["Relaxing moves Ag atoms by up to 1.2 Å, so the values are of a face that has rearranged, and may no longer end as it was cut."]}, "run_times": {"this_property": ["The learned potential PET-OMat, first guess at the structure, which DFT may not use (8 atoms): 9 s on 4 vCPUs (AMD EPYC).", "The learned potential PET-OMat, screening and relaxations of candidate slabs, 5 runs (at most 128 atoms): from 63 s (1 face) to 3.8 min (13 faces) on 16 vCPUs (AMD EPYC), summing to 8.8 min.", "r²SCAN+rVV10 single point, 19 runs: from 10 s (8 atoms, 180 k-points) to 79 s (64 atoms, 15 k-points, cell with vacuum) on 16 vCPUs (AMD EPYC), summing to 11 min.", "r²SCAN+rVV10 relaxation in a fixed cell, 6 runs (cell with vacuum): from 39 s (24 atoms, 16 k-points, 6 steps) to 1.9 min (64 atoms, 12 k-points, 6 steps) on 16 vCPUs (AMD EPYC), summing to 7.0 min.", "r²SCAN+rVV10 single point with band energies, 3 runs (cell with vacuum): from 66 s (40 atoms, 20 k-points, bands at 20 k-points) to 2.5 min (64 atoms, 15 k-points, bands at 17 k-points) on 16 vCPUs (AMD EPYC), summing to 5.5 min.", "r²SCAN+rVV10 single point with band energies, 2 runs (8 atoms, bands at 1 k-point): 17 s (5×5×5 k-mesh) and 28 s (100 k-points) on 4 vCPUs.", "HSE06 single point with band energies (8 atoms, 100 k-points, bands at 2 k-points): 45 s on 16 vCPUs (AMD EPYC).", "HSE06 single point, 3 runs (cell with vacuum): from 70 s (24 atoms, 9 k-points) to 3.4 min (48 atoms, 6 k-points) on 16 vCPUs (AMD EPYC), summing to 6.0 min.", "Together these used 11 vCPU-hours.", "These runs were for 5 cuts of its faces together."]}}